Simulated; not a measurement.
{"formula": "TiFe6Al", "space_group": "P4/mmm", "property": "optical response and colour of a metal", "method": {"name": "r²SCAN", "program": "dft", "known_error": "In our tests on 21 metals, its reflectance near 633 nm missed the measured one by 4 percentage points in the median, but by 19 to 28 in copper, TiN and AuAl₂, and in an earlier test by 38 in VN."}, "notes": ["The spectrum is that of independent particles, without local fields or spin–orbit coupling. The free electrons' damping isn't calculated, but taken as 0.1 eV. The transitions between bands are smeared by 0.1 eV, and their lifetimes, which would smooth peaks and dips, are left out.", "A reflectance is a flat surface's at normal incidence, and the colour is that of its mirror reflection in daylight. They and ε are means over polarisations. The film is free-standing and has that mean ε, and the sunlight is AM1.5G. The sphere is far smaller than the wavelength, and a value for a range is a mean over photon energy.", "These are the figures of the magnetic order that is given, and can change much with that order. The plasma energy and colour can be far off if the moments are false.", "The lowest plasmon is taken as the first energy at which ε₁ rises through zero with an ε₂ under 2, or under 5 if that zero is sharp. The strongest peak of energy loss can lie far higher. Over 8 eV ε₁ often grazes zero, so the plasmon can be many eV wide, and another zero could have counted. Its energy hasn't been tested against measurement.", "The remaining notes are on the crystal's structure and ground state.", "r²SCAN puts the magnetic metals Cr, Fe and Co too low in energy beside many of their compounds, so one that has been made can seem unstable, most of all where that element is among its competing phases.", "r²SCAN can give a metal moments that are too large, or that the real one lacks, and can choose the wrong order."], "structure": {"cell": {"a": 3.543, "c": 7.876}, "sites": [["Ti", "1a", 0, 0, 0], ["Fe", "1c", 0.5, 0.5, 0], ["Fe", "1d", 0.5, 0.5, 0.5], ["Fe", "4i", 0, 0.5, 0.2586], ["Al", "1b", 0, 0, 0.5]], "relaxed_in": "r²SCAN", "starting_structure": "a guess, made by putting other elements into another crystal's structure, and relaxing or resizing it with learned potentials"}, "values": {"unscreened_plasma_energy_of_free_electrons_eV": 3.54, "least_unscreened_plasma_energy_over_polarisations_eV": 3.11, "polarisation_of_plasmon_and_onset": "across c", "lowest_plasmon_eV": 18.17, "interband_onset_eV": null, "reflectance_percent": {"450 nm": 56, "550 nm": 56, "633 nm": 60, "650 nm": 61}, "permittivity_at_633_nm": {"ε1": -3.7, "ε2": 25}, "interband_ε2": {"0.5 eV": 62, "0.75 eV": 62, "1 eV": 45, "1.25 eV": 38, "1.5 eV": 33, "2 eV": 24, "3 eV": 16, "5 eV": 6.9}, "plasmonic_quality_−ε1/ε2_at_633_nm": 0.15, "colour_CIELAB": {"L*": 80, "a*": 3, "b*": 1, "C*": 3}, "sunlight_absorbed_by_an_opaque_piece_percent": 39, "daylight_through_a_10_nm_film_percent": 20, "width_of_hyperbolic_range_eV": 0.0, "absorption_of_a_small_sphere_in_water_um2_per_um3": {"400 to 700 nm": 13, "700 to 1350 nm": 3.9}, "mean_interband_ε2_from_800_to_2500_nm": 47}, "ground_state": {"method": "r²SCAN", "program": "dft", "energy_above_hull_meV_per_atom": 69, "magnetic_order": "ferrimagnetic"}, "notes_on_the_results": {"notes": ["The free electrons' plasma energy is 3.54 eV (3.7 across c and 3.1 along c). The plasmon is given for light polarised across c, where the crystal conducts best. That polarisation's ε₁ first rises through zero at 0.55 eV, but with an ε₂ of 60 that is too damped to count as a plasmon. The lowest zero that is sharp, or has little loss, is the plasmon at 18.17 eV.", "Up to 8 eV, the mean ε₂ of the transitions between bands has a local peak of 6.4 at 7.1 eV. For light polarised across c, the ε₂ of the transitions between bands is already over 1 at 0.3 eV, the lowest energy that is looked at, so no onset is given. A clear window, in which it stays under 1 just above the plasmon, is looked for only where the plasmon lies under 5 eV.", "The absorption of a small sphere of it in water has no strong, clear peak between 0.5 and 5 eV, but rises to 75 μm² per μm³ by 5 eV. The sphere's plasmon needs ε₁ near −3.5 and a small ε₂.", "From 0.75 eV to 1.74 eV, ε₁ is negative for one polarisation and positive for another, and that is the widest of several such stretches. But to count as hyperbolic it has to be larger in size than ε₂ in both, and no such range is 0.05 eV wide. Within that stretch it comes nearest at 1.12 eV, where ε is 5.8 + 41i across c and −11 + 41i along c."]}, "run_times": {"this_property": ["r²SCAN single point with independent-particle optics (8 atoms, 968 k-points, 484-point k-mesh for the optics, 132 bands, k·p interpolation between the k-points, spin-polarised): 1.8 min on 4 vCPUs (AMD EPYC)."]}}